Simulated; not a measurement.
{"formula": "SrO2", "space_group": "Pnma", "property": "point defect", "of": {"defect": "F on O's site", "site": ["O", "4c", 0.3705, 0.25, 0.574]}, "method": {"name": "DD-RSH-CAM supercell at one k-point, with the atoms held where r²SCAN left them after a search in PBEsol, and corrected for its size", "program": "VASP 6.6.1, with our DFT code for the band gap and the permittivities, and pydefect 0.10.1 for the correction", "known_error": "Seventeen donors' levels were 0.19 eV from measured ones on average, but the six deeper than 0.1 eV were 0.4 off and the worst 1.7."}, "notes": ["Charges from +1 to −1 were calculated, in a supercell of 48 atoms whose images lie 9.8 Å apart. There, at one mean-value k-point, away from Γ, VASP relaxed nine defect structures with PBEsol, and then, with r²SCAN, the best at each charge that the defect held. A relaxation stops, often at its first step in the second functional, once it is predicted to gain under 4 meV more in the first or 8 meV in the second, and that gain is counted. One that runs out of steps may have up to 50 meV left. The size correction (after Kumagai and Oba) uses a static permittivity of 7.8 to 10.2 by axis. Of two sites it is on the one that is lowest at a charge of +1, by 0.02 eV in PBEsol. Its other charges were started only there, and on another site its levels may differ.", "Only the nearest neighbours are listed, so longer bonds may be left out.", "In our tests on nine oxides of Zn, Cd or main-group metals, DD-RSH-CAM's gap was always wider than the measured one, by 0.7 eV on average. So this gap may be too wide, and levels may lie nearer one edge or both than is given.", "The remaining notes are on the crystal's structure and ground state.", "The crystal's structure is within 0.1 Å of space group Immm.", "The gap in r²SCAN is typically 20 to 30% too narrow, by our tests."], "caution": "Some of these results are doubtful; see the notes after them.", "structure": {"cell": {"a": 8.462, "b": 4.896, "c": 4.402}, "sites": [["Sr", "4c", 0.125, 0.25, 0.2427], ["O", "4c", 0.3705, 0.25, 0.574], ["O", "4c", 0.3798, 0.25, 0.9135]], "relaxed_in": "r²SCAN", "starting_structure": "a calculated one from the Materials Project"}, "values": {"host_band_gap_eV": 6.8, "stable_charges": [0, -1], "further_charges_may_be_stable": true, "transition_levels": [{"charges": "0/-1", "above_valence_band_eV": 2.42, "below_conduction_band_eV": 4.39}]}, "ground_state": {"method": "r²SCAN", "program": "our DFT code", "energy_above_hull_meV_per_atom": 23, "magnetic_order": "none"}, "notes_on_the_results": {"notes": ["VASP then ran DD-RSH-CAM on two of the defect's structures and on the perfect cell, with the atoms held. Those are the states that were stable in r²SCAN or might become so, and the hybrid hasn't tested any other charge. The valence-band top is the perfect cell's highest level, moved by r²SCAN's step from its k-point to the true top, and the gap of 6.8 eV is DD-RSH-CAM's by our DFT code. DD-RSH-CAM's share of exact exchange falls from 100% at short range to 34% at long range, which is the inverse of the crystal's electronic permittivity, and is half way between at 0.3 Å.", "As the Fermi level rises through the gap, the defect's charge goes from 0 to −1. (0/−1) lies 2.42 eV above the valence-band top and 4.39 eV below the conduction-band bottom. No positive state was found to be stable in the gap (but no starting structure put a second hole into the first one's distortion).", "Counting from the valence-band top, the study from r²SCAN's energies, in HSE06's gap of 4.3 eV, has (0/−1) at 1.62 eV. That puts (0/−1) 2.63 eV below HSE06's conduction-band bottom. That study's energy at a charge of 0 isn't plain r²SCAN's, whose self-interaction tends to spread a carrier. The trapped hole's energy is taken from its orbital, as calculated in the same structure without that carrier.", "At a charge of 0, with one unpaired electron and 96% of the atoms' spin on two O, it has 5 O at 2.35 to 2.86 Å and 4 Sr at 2.39 to 2.61 Å, where O had 1 O at 1.50 Å and 3 Sr at 2.54 to 2.57 Å (of which 1 O is now 2.95 Å away), and lies 1.6 Å off the site. At a charge of −1, it has 4 Sr at 2.33 to 2.62 Å and 5 O at 2.35 to 2.83 Å, where O had 1 O at 1.50 Å and 2 Sr at 2.54 to 2.57 Å (of which 1 O is now 2.91 Å away), and lies 1.6 Å off the site.", "At a charge of 0, DD-RSH-CAM leaves a force of 1.5 eV/Å, net of any in the perfect cell, on an atom, so that state might gain up to some tenths of an eV by relaxing. With self-interaction taken out, the study in r²SCAN traps a hole 1.62 eV from the valence-band top, at a charge of 0. Methods can differ by half an eV or more on such a carrier, even on one structure.", "The remaining notes are on the crystal's structure and ground state.", "The crystal's relaxation moved far from the starting structure.", "The crystal lies 23 meV per atom above another structure of this formula, one from OQMD in space group C2/c.", "Another structure of this formula, a measured one (COD 1010114) in space group I4/mmm, lies 13 meV per atom below the crystal."]}, "run_times": {"this_property": ["Our DFT code, r²SCAN DFPT permittivity and Born charges with their ground state (12 atoms, 72 k-points, further k-points of its own for the field's response): 10 s on 16 vCPUs (AMD EPYC).", "Our DFT code, RPA@r²SCAN dielectric matrix at one q-point with its ground state (12 atoms, 4 k-points, 761 empty bands, 150 eV screening cutoff): 13 s on 16 vCPUs (AMD EPYC).", "Our DFT code, DD-RSH-CAM single point (12 atoms, 75 k-points): 27 s on 16 vCPUs (AMD EPYC).", "Our DFT code, DD-RSH-CAM's screened stand-in single point with band energies (12 atoms, 75 k-points, bands at 3 k-points): 52 s on 16 vCPUs (AMD EPYC).", "Our DFT code, r²SCAN single point, 2 runs (12 atoms): 8 s (48 k-points) and 10 s (216 k-points) on 4 vCPUs (AMD EPYC).", "Our DFT code, HSE06 single point with band energies (12 atoms, 75 k-points, bands at 3 k-points): 46 s on 16 vCPUs (AMD EPYC).", "Our DFT code, r²SCAN single point with band energies (12 atoms, 108 k-points, bands at 4 k-points): 9 s on 4 vCPUs (AMD EPYC).", "Our DFT code, r²SCAN DFPT Γ-point phonons, permittivity and Born charges with their ground state (12 atoms, 72 k-points, further k-points of its own for the field's response): 20 s on 16 vCPUs (AMD EPYC).", "pydefect, finite-size charge corrections, 21 runs: 2 to 4 s each on 4 vCPUs (AMD EPYC), summing to 57 s.", "Its runs, timed or not, include those on the perfect crystal, and the semilocal search for the defect's structures."]}}